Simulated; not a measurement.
{"formula": "CaRhO3", "space_group": "P2_1/m", "property": "magnetic ground state among collinear orders", "method": {"name": "r²SCAN", "program": "dft", "known_error": "On oxides and halides that come out as metals without a U in our tests, it told rightly whether a magnet has a net moment or is an antiferromagnet in 25 of 44, and gave moments to 32 of 38 that have no magnetic order. Its competing phases and elements may have used one too. Put on one zero, their energies agreed within 0.13 meV per atom in nine of ten, but about one magnetic run in fifty ended in another state."}, "notes": ["The moments are spins alone, and a site's is that within a sphere whose radius is about 0.4 of its atom's shortest bond. That holds only a third to three quarters of a 4d or 5d ion's spin.", "A label such as Rh1 counts that element's sites, in the structure's order.", "Without a U, r²SCAN can turn an insulating oxide or halide with moments into a metal.", "r²SCAN can give a metal moments that are too large, or that the real one lacks, and can choose the wrong order."], "caution": "Some of these results are doubtful; see the notes after them.", "values": {"magnetic_order": "ferromagnetic", "kind_of_order_is_decided_in_this_method": false, "net_moment_μB_per_formula_unit": 1.0, "magnetisation_T": 0.21, "site_moments_μB": {"Rh1": 0.49, "Rh2": 0.56, "Rh3": 0.41, "O1": 0.24, "O2": 0.13, "O3": 0.11, "O4": 0.15, "O5": 0.08, "O6": 0.09, "O7": 0.16, "O8": 0.1, "O9": 0.06}, "spin_polarisation_at_fermi_level_percent": -100, "whole_band_gap_of_the_insulating_spin_eV": 1.79, "list_of_orders": [{"order": "spins opposed in none of the Rh3–Rh3 pairs at 3.12 Å, none of the Rh2–Rh2 pairs at 4.72 Å and all at 4.91 Å", "energy_meV_per_magnetic_atom": -0.4}, {"order": "parallel spins", "energy_meV_per_magnetic_atom": 0}, {"order": "spins opposed in none of the Rh3–Rh3 pairs at 3.12 Å, all of the Rh2–Rh2 pairs at 4.72 Å and all at 4.91 Å", "energy_meV_per_magnetic_atom": 0.0}]}, "structure": {"cell": {"a": 8.851, "b": 3.125, "c": 12.462, "beta": 104.01}, "sites": [["Ca", "2e", 0.0067, 0.25, 0.3502], ["Ca", "2e", 0.331, 0.25, 0.053], ["Ca", "2e", 0.3852, 0.25, 0.3331], ["Rh", "2e", 0.3549, 0.25, 0.8067], ["Rh", "2e", 0.7292, 0.25, 0.4562], ["Rh", "2e", 0.9993, 0.25, 0.8919], ["O", "2e", 0.1251, 0.25, 0.7853], ["O", "2e", 0.1243, 0.25, 0.18], ["O", "2e", 0.1278, 0.25, 0.5478], ["O", "2e", 0.4138, 0.25, 0.5503], ["O", "2e", 0.5799, 0.25, 0.8087], ["O", "2e", 0.6082, 0.25, 0.0857], ["O", "2e", 0.6726, 0.25, 0.294], ["O", "2e", 0.7871, 0.25, 0.6176], ["O", "2e", 0.883, 0.25, 0.0145]], "relaxed_in": "r²SCAN", "starting_structure": "a calculated one from the Materials Project"}, "ground_state": {"method": "r²SCAN", "program": "dft", "energy_above_hull_meV_per_atom": 0}, "notes_on_the_results": {"notes": ["By their coarse meshes of k-points, the list's energies can be several meV off.", "The polarisation is averaged over about 0.1 eV, and is negative since it favours the minority spin.", "The magnetic order is undecided, since the lowest states are too close to rank with confidence. One of them has opposed spins and no net moment, and the values are for another.", "No state is clearly lower than this one, of those found from 37 collinear starts. The list's distances and energies, per Rh, are from rougher runs with fewer k-points, on the structure relaxed from parallel spins. With the full k-points, and relaxed only where that promised a gain, the best other state lies 0.6 meV per Rh lower. That is so slight that parallel spins are shown by convention. The list leaves out further states, from +1.2 up.", "It is a half-metal, with its gap in the majority spin.", "The ground state leaves out spin–orbit coupling, which is strong on Rh, and can change or remove the moments, and with them the order and any gap."]}}